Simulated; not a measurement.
{"formula": "Ta3Ge", "space_group": "I-4", "property": "surface energy and work function", "of": {"face": "(1 0 1)", "terminations": ["Ge, with Ta at 0.14 Å and Ta at 0.43 Å beneath it as cut", "Ge, with Ta at 0.14 Å and Ta at 0.65 Å beneath it as cut"]}, "method": {"name": "r²SCAN on a slab", "program": "dft", "known_error": "In our r²SCAN tests, work functions were 0.2 eV too low on average and up to 0.7 (37 faces of 16 crystals), and five elements' mean surface energies within 21% of measurement; compounds' are untested."}, "notes": ["The surface stress is rough: in our test on one face of a metal, it went from 0.8 to 1.9 N/m with the mesh and the thickness.", "The cut breaks 35.1 Ta–Ta (2.96 to 3.69 Å) and 23.4 Ta–Ge (2.62 to 2.72 Å) bonds per nm², for the two new faces together.", "The slab's two sides differ, so its energy and stress are their means, and any pair of numbers is in the order of the terminations.", "The slab is bare and stoichiometric. A learned potential (PET-OMat) chose its cut and starting positions, from which r²SCAN relaxed it, with its middle held. A reconstruction may have been missed, and no other thickness was tried.", "The values leave out spin–orbit coupling.", "The remaining notes are on the crystal's structure and ground state.", "A real form can lie above another if it is made at high pressure or temperature. DFT can also misrank two forms, as r²SCAN puts rutile above anatase, and hcp Co above bcc."], "values": {"mean_surface_energy_J_per_m2": 2.55, "work_function_eV": [4.21, 4.12], "mean_tensile_surface_stress_averaged_over_directions_N_per_m": 3.4, "outer_atoms_move_out_from_slab_middle_A": [{"Ge": 0.01}, {"Ge": 0.08}]}, "structure": {"cell": {"a": 10.354, "c": 5.157}, "sites": [["Ta", "8g", 0.0152, 0.1441, 0.2404], ["Ta", "8g", 0.084, 0.5986, 0.0205], ["Ta", "8g", 0.1893, 0.7151, 0.4903], ["Ge", "8g", 0.0271, 0.2093, 0.7366]], "relaxed_in": "r²SCAN", "starting_structure": "a calculated one from the Materials Project", "slab": {"atoms": 48, "thickness_A": 13.8, "surface_cell": {"a": 7.76, "b": 7.76, "gamma": 83.7}}}, "ground_state": {"method": "r²SCAN", "program": "dft", "energy_above_hull_meV_per_atom": 19, "magnetic_order": "none"}, "notes_on_the_results": {"notes": ["Another cut of this face gives 2.55 J/m², as the mean of its two sides.", "The remaining notes are on the crystal's structure and ground state.", "The crystal lies 19 meV per atom above another structure of this formula, one from the Materials Project in space group P4_2/n."]}, "run_times": {"this_property": ["The learned potential PET-OMat, first guess at the structure, which DFT may not use (16 atoms): 9 s on 4 vCPUs (AMD EPYC).", "The learned potential PET-OMat, screening and relaxations of candidate slabs, 3 runs (at most 112 atoms): from 60 s (1 face) to 4.0 min (14 faces) on 16 vCPUs, summing to 6.2 min.", "r²SCAN relaxation in a fixed cell, 4 runs (cell with vacuum): from 88 s (32 atoms, 49 k-points, 7 steps) to 2.9 min (48 atoms, 25 k-points, 6 steps) on 16 vCPUs (AMD EPYC), summing to 9.2 min.", "r²SCAN single point, 7 runs: from 75 s (32 atoms, 121 k-points, cell with vacuum) to 3.1 min (48 atoms, 49 k-points, cell with vacuum) on 16 vCPUs (AMD EPYC), summing to 14 min.", "Together these used 7.8 vCPU-hours.", "These runs were for 4 cuts of its faces together."]}}